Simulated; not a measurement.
{"formula": "Rb2Li2ThO4", "space_group": "C2/m", "property": "refractive index and optical absorption", "method": {"name": "r²SCAN by independent particles, moved to HSE06's gap, without excitons, local fields, phonons or spin–orbit coupling", "program": "dft", "known_error": "In our tests on 54 crystals with direct gaps over 1.2 eV, it missed the refractive index measured below the gap by 3% on average, while Abbe numbers were about a quarter too high, and absorption near the edge was often only half the measured."}, "notes": ["The remaining notes are on the crystal's structure and ground state.", "The gap in r²SCAN is typically 20 to 30% too narrow, by our tests.", "With spin–orbit coupling a gap in r²SCAN is usually too narrow, so it needn't be nearer the real one than the gap without."], "caution": "Some of these results are doubtful; see the notes after them.", "values": {"refractive_index_at_long_wavelengths": 1.78, "electronic_permittivity": 3.17, "refractive_index_at_589_nm": 1.81, "refractive_index_at_589_nm_by_polarisation": {"nearly perpendicular to the ab plane": 1.78, "at 8° from a": 1.81, "along b": 1.83}, "birefringence_at_long_wavelengths": 0.043, "birefringence_at_589_nm": 0.046, "abbe_number": 42, "onset_of_direct_absorption_at_1_per_μm_eV": 5.7, "onset_above_band_gap_eV": 0.58, "onset_of_direct_absorption_at_10_per_μm_eV": 6.35, "direct_absorption_at_589_nm_per_μm": 0, "efficiency_of_an_ideal_solar_cell_0.5_μm_thick_by_direct_absorption_percent": 0.0}, "structure": {"cell": {"a": 12.784, "b": 3.624, "c": 6.733, "beta": 111.45}, "sites": [["Rb", "4i", 0.1429, 0, 0.577], ["Li", "4i", 0.3153, 0, 0.0203], ["Th", "2a", 0, 0, 0], ["O", "4i", 0.1935, 0, 0.1246], ["O", "4i", 0.4797, 0, 0.2065]], "relaxed_in": "r²SCAN", "starting_structure": "a calculated one from the Alexandria database"}, "ground_state": {"method": "r²SCAN", "program": "dft", "energy_above_hull_meV_per_atom": 17, "magnetic_order": "none"}, "notes_on_the_results": {"notes": ["Every transition is moved up by 0.83 eV, which makes the least direct gap 5.22 eV, as in HSE06. The band gap in HSE06 is 5.12 eV, and without phonons nothing is absorbed between the two.", "The transition across r²SCAN's least direct gap, at Γ, is weak: its Kane energy 2|p|²/m is 0.54 eV, as a mean over polarisations. The first transition at that point whose mean Kane energy is 1 eV or more lies 0.55 eV higher.", "Direct absorption that is under 1 per μm, but can still matter in a thick piece, begins at the least direct gap of 5.22 eV.", "Some polarisation reaches 1 per μm at 5.26 eV, and at 5.77 eV all of them do, a spread of 0.52 eV. The first polarisation lies at 8° from a and the last along b, 90° apart.", "Up to 12 eV, the mean ε₂, smoothed by 0.1 eV, has a peak of 4.8 at 8.5 eV.", "Spin–orbit coupling, which is left out, narrows the least direct gap by 0.12 eV, and may move the onsets by as much.", "The onsets share the error of HSE06's gap. In our tests on crystals other than halides to which it gave 4 to 6 eV, HSE06 missed 14 measured band gaps by 0.4 eV on average, nearly always too narrow, and 28 edges of absorption by as much, either way."]}, "run_times": {"this_property": ["HSE06 single point with band energies (9 atoms, 36 k-points, bands at 5 k-points): 11 s on 16 vCPUs (Intel Xeon).", "r²SCAN single point with independent-particle optics (9 atoms, 120 k-points, 60-point k-mesh for the optics, 73 bands, k·p interpolation between the k-points): 54 s on 4 vCPUs (Intel Xeon).", "r²SCAN single point with independent-particle optics (9 atoms, 120 k-points, 1 k-point for the optics, 30 empty bands): 10 s on 4 vCPUs (AMD EPYC).", "Together these used 7.2 vCPU-minutes."]}}